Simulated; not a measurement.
{"formula": "Ti4Ir7Si6", "space_group": "Im-3m", "property": "Mössbauer parameters", "of": {"nucleus": "193Ir"}, "method": {"name": "r²SCAN", "program": "dft", "known_error": "These runs use's own PAW data, which differ from the ground state's."}, "notes": ["Spin–orbit coupling is left out, which can move the gradients at and beside Ir. In our tests it moved some heavy elements' by next to nothing, and Bi's in Bi₂Se₃ by over half."], "values": {"sites": {"Ir1": {"isomer_shift_mm_per_s": -0.07, "quadrupole_splitting_mm_per_s": 0}, "Ir2": {"isomer_shift_mm_per_s": 0.19, "quadrupole_splitting_mm_per_s": -0.11, "Vzz_1e21_V_per_m2": -0.73, "asymmetry": 0, "Vzz_axis": "along ⟨100⟩"}}, "mean_isomer_shift_mm_per_s": 0.15}, "structure": {"cell": {"a": 7.882}, "sites": [["Ti", "8c", 0.25, 0.25, 0.25], ["Ir", "2a", 0, 0, 0], ["Ir", "12d", 0.25, 0, 0.5], ["Si", "12e", 0.3155, 0, 0]], "relaxed_in": "r²SCAN", "starting_structure": "a calculated one from the Alexandria database"}, "ground_state": {"method": "r²SCAN", "program": "dft", "energy_above_hull_meV_per_atom": 39, "magnetic_order": "none"}, "notes_on_the_results": {"notes": ["The parameters are for atoms at rest. Velocities are for the γ ray of 73 keV. The splitting has the sign of eQVzz, for the ground level's tabulated quadrupole moment Q of +751 mb (Stone, IAEA, INDC(NDS)-0833, 2021). A site's number counts its element's sites in the structure's order.", "By Löwdin's projections in the DFT code, Ir1's d orbitals hold 8.09 electrons; Ir2's d orbitals hold 8.06 electrons, and dxy + dx²−y² − (dxz + dyz)/2 − dz² is +0.02, with z along the axis of Vzz. These counts move charge from anions to cations, so they compare only between sites with like neighbours, and to about 0.03 electron. A positive imbalance makes Vzz more positive, but uneven p orbitals, which aren't counted, often outweigh it.", "The isomer shift is against Ir metal, from the density at the nucleus by a straight line that is fitted to the measured shifts of 7 sites. So few sites make the known error itself unsure, and five of them are complex ions, which we calculated in salts of our own choice."]}, "run_times": {"this_property": ["r²SCAN single point with electric field gradients (17 atoms, 10×10×10 k-mesh): 20 s on 4 vCPUs (Intel Xeon).", "r²SCAN single point with electric field gradients on a coarser k-mesh as a check (17 atoms, 8×8×8 k-mesh): 47 s on 4 vCPUs (Intel Xeon).", "r²SCAN single point (17 atoms, 8×8×8 k-mesh): 32 s on 4 vCPUs (Intel Xeon).", "Together these used 6.6 vCPU-minutes."]}}